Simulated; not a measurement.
{"formula": "In2O3", "crystal": "In2O3", "space_group": "Ia-3", "property": "how much a point defect lowers the lattice thermal conductivity", "of": {"defect": "Pt on In's site", "site": "8a (0, 0, 0)", "charge": 1, "unpaired_electrons": 0, "guest's_distance_from_that_site_in_r²SCAN_Å": 0.0, "masses_amu": {"Pt": 195.1, "In": 114.8}, "1e20_per_cm3_as_percent_of_the_atoms": 0.13}, "series": ["Defects on In's site in In2O3, at a charge of +1, as scatterers of heat", "Pt on In's site in In2O3, at each charge, as a scatterer of heat", "Pt on In's site in different crystals, at a charge of +1, as a scatterer of heat"], "method": {"programs": "VASP 6.6.1 for the forces, phono3py 4.13 for three-phonon scattering and the Boltzmann equation, FourPhonon 1.3 for four-phonon scattering, and our own scripts for the sum over the three lowest branches, isotope scattering (by Tamura's formula), relaxations, force constants and T-matrix", "steps": ["The defect's spin and starting structure were taken from a separate search of ours in VASP, among several structures.", "It was relaxed in r²SCAN in supercells of 80 and 160 sites, and from r²SCAN's structure in HSE06 and in PBEsol in 80, each at that method's own lattice constants, in a uniform background charge. Its distances and stretching constants are given for the large supercell in r²SCAN, and for the small one in the other two.", "In each of those, force constants were calculated for the guest and its first neighbours, and for any far-moved or spin-bearing atoms and their neighbours, by moves of ±0.02 Å, with symmetry used for equivalent atoms. In r²SCAN's small supercell that was done for the nearest 13 atoms, out to about the second neighbours, and every method takes the outer ones' part from there. HSE06 and PBEsol take the change from the small supercell to the large one from r²SCAN. Further out, to about 9 Å, the change in the force constants comes from the defect's strain and the pure crystal's third-order constants.", "Each phonon's rate of scattering is the T-matrix's, which holds to all orders for one defect in an endless crystal (after Mingo and others, 2010). It's averaged over the defect's orientations, multiplied by the concentration, and added to the phonon's other rates. A rate that is given for a frequency is a weighted mean over the phonons within about 12% of it, each scaled to it as the fourth power (or within about 20% and as the square, for the pure crystal's). So near a sharp resonance it can be far from the rate at that very frequency. Mass and bonds interfere, so their separate parts don't add up to the whole. A resonance here is a frequency at which one scattering channel's phase shift rises through an odd multiple of π/2, where that channel scatters as strongly as it can. It may be sharp or very broad, and is counted only if the shift goes on by at least 0.1π before it falls back. The shifts are found with the crystal's spectrum smoothed over about 0.2% of its highest frequency, so a resonance that needs a sharper feature of that spectrum, such as a flat band's edge, isn't counted. In 200 tests on coarser grids of frequencies and wavevectors, 96% gave the same result within 3%. In the others the lowest resonance moved by up to 60%, or was found on only one grid.", "The pure crystal was relaxed in each method, at 0 K and with no thermal expansion. HSE06's was relaxed in r²SCAN with the hybrid's change in the forces and stress added, as found in a supercell of 80 atoms.", "Its harmonic force constants come from moving each atom by ±0.02 Å, in r²SCAN in a supercell of 160 atoms. HSE06's and PBEsol's are those, plus the method's own difference from r²SCAN in 80 atoms. Each supercell has one k-point, away from Γ, and a cutoff of 420 eV. The dipoles' long-range part has VASP's Born charges in PBEsol, and the electronic permittivity in r²SCAN from our DFT code. It's multiplied by 1.06 in HSE06 and 0.88 in PBEsol, as fitted to their distant force constants.", "Its third- and fourth-order constants were fitted to the forces in small, randomly shaken supercells, in r²SCAN and in PBEsol. HSE06 has no fit of its own. It takes r²SCAN's, with the third order multiplied by 1.03, the ratio of the two methods' cubic forces in one shaken supercell.", "The conductivity is the lattice's alone, with three-phonon, four-phonon and natural isotope scattering, and is a mean over directions unless one is named. Relaxation times were summed over a mesh of 343 wavevectors, except in the three lowest branches, which our own script summed over 6,000 distinct ones that crowd towards Γ. There the three- and four-phonon rates are interpolated, with the three-phonon ones near Γ calculated on meshes two and four times as fine. For longer waves than were calculated, both are taken to fall as the square of the frequency. What the full solution of the Boltzmann equation adds to the relaxation times' result was taken from a mesh of 125 wavevectors, and the tunnelling between branches was added."], "known_error": "This method missed our pass mark against measurements at 300 K. For 11 impurities that give few free carriers, r²SCAN's added thermal resistivity is typically off by a factor of 1.6, either way, where the mark was 1.5. The worst three are off by 2.5 to 3, and the conductivity itself typically by 22%. Of 21 pairs of their samples that differ clearly, 15 are in the right order. A twelfth impurity gave no result. No oxide is in that check. It's much worse for dopants that give free carriers. For five in Si, 3C-SiC and GaN, the measured added resistivity is typically four times r²SCAN's, and can be far more, probably because the carriers' own scattering is left out. So these values aren't those of a crystal with that many free carriers. The change in the force constants is cut off beyond the nearest atoms, in every method alike. Against r²SCAN's own forces for a frozen sound wave, on ten dopants, that put the bonds' part of the scattering off by about 10% in the middle of the acoustic band, and by a typical factor of 1.5 (2.7 at worst) at the lowest frequencies tested, either way. Against published calculations of 12 defects, r²SCAN's added resistivity is within 40% for nine. For three shallow dopants it's about two to four times smaller than theirs, which we haven't explained."}, "results": {"r²SCAN": {"mean_conductivity_at_300_K_without_free_carriers_W_per_m_K": {"pure": 12.9, "1e17 per cm³": 12.9, "1e18 per cm³": 12.9, "1e19 per cm³": 12.8, "1e20 per cm³": 12.1, "1e21 per cm³": 8.63}, "defects_per_cm3_that_lower_it_by": {"a tenth": 1.8e+20, "half": "over 1e21"}, "with_1e20_defects_per_cm3": {"fall_at_300_K_percent": 6.1, "added_thermal_resistivity_at_300_K_m_K_per_kW": 5.0, "conductivity_at_300_K_with_part_of_the_scattering_W_per_m_K": {"the change of mass alone": 11.9, "the change of the bonds alone": 12.2}, "other_conductivities_W_per_m_K": {"at 200 K": {"pure": 22.4, "with_defects": 20.0}, "at 400 K": {"pure": 9.29, "with_defects": 8.9}, "at 600 K": {"pure": 6.12, "with_defects": 5.97}, "with boundaries that limit free paths to 20 nm, at 300 K": {"pure": 3.85, "with_defects": 3.68}, "with boundaries that limit free paths to 100 nm, at 300 K": {"pure": 6.41, "with_defects": 6.04}, "with boundaries that limit free paths to 1000 nm, at 300 K": {"pure": 10.1, "with_defects": 9.48}}, "below_which_half_of_the_heat_is_carried_by_relaxation_times_at_300_K": {"frequency_THz": {"pure": 1.6}, "free_path_nm": {"pure": 140}}, "mean_scattering_rates_of_phonons_at_300_K_per_ns": {"0.5 THz": {"by_the_defects": 0.025, "by_their_mass_alone": 0.0079, "by_their_bonds_alone": 0.018, "in_the_pure_crystal": 4.0}, "1 THz": {"by_the_defects": 0.36, "by_their_mass_alone": 0.14, "by_their_bonds_alone": 0.24, "in_the_pure_crystal": 14}, "1.5 THz": {"by_the_defects": 1.7, "by_their_mass_alone": 0.95, "by_their_bonds_alone": 1.1, "in_the_pure_crystal": 30}, "2 THz": {"by_the_defects": 5.1, "by_their_mass_alone": 5.3, "by_their_bonds_alone": 3.2, "in_the_pure_crystal": 52}, "3 THz": {"by_the_defects": 18, "by_their_mass_alone": 34, "by_their_bonds_alone": 21, "in_the_pure_crystal": 110}, "4 THz": {"by_the_defects": 28, "by_their_mass_alone": 27, "by_their_bonds_alone": 33, "in_the_pure_crystal": 190}}}, "lowest_resonance": {"frequency_THz": 3.7}, "the_guest's_neighbours": [{"to": "6 O", "distance_Å": 2.05, "stretching_constant_eV_per_Å2": 9.6}], "In's_neighbours_in_the_pure_crystal": [{"to": "6 O", "distance_Å": 2.19, "stretching_constant_eV_per_Å2": 4.3}], "principal_stiffnesses_against_moving_that_atom_alone_eV_per_Å2": {"Pt": [32.4, 42.6, 42.6], "In in the pure crystal": [10.5, 19.1, 19.1]}}, "HSE06": {"mean_conductivity_at_300_K_without_free_carriers_W_per_m_K": {"pure": 12.3, "1e17 per cm³": 12.3, "1e18 per cm³": 12.3, "1e19 per cm³": 12.2, "1e20 per cm³": 11.6, "1e21 per cm³": 8.54}, "defects_per_cm3_that_lower_it_by": {"a tenth": 2e+20, "half": "over 1e21"}, "with_1e20_defects_per_cm3": {"fall_at_300_K_percent": 5.4, "added_thermal_resistivity_at_300_K_m_K_per_kW": 4.6, "conductivity_at_300_K_with_part_of_the_scattering_W_per_m_K": {"the change of mass alone": 11.5, "the change of the bonds alone": 11.7}, "other_conductivities_W_per_m_K": {"at 200 K": {"pure": 21.1, "with_defects": 19.1}, "at 400 K": {"pure": 8.93, "with_defects": 8.6}, "at 600 K": {"pure": 5.99, "with_defects": 5.86}, "with boundaries that limit free paths to 20 nm, at 300 K": {"pure": 3.85, "with_defects": 3.69}, "with boundaries that limit free paths to 100 nm, at 300 K": {"pure": 6.29, "with_defects": 5.96}, "with boundaries that limit free paths to 1000 nm, at 300 K": {"pure": 9.77, "with_defects": 9.21}}, "below_which_half_of_the_heat_is_carried_by_relaxation_times_at_300_K": {"frequency_THz": {"pure": 1.6}, "free_path_nm": {"pure": 130}}, "mean_scattering_rates_of_phonons_at_300_K_per_ns": {"0.5 THz": {"by_the_defects": 0.023, "by_their_mass_alone": 0.0074, "by_their_bonds_alone": 0.016, "in_the_pure_crystal": 4.2}, "1 THz": {"by_the_defects": 0.32, "by_their_mass_alone": 0.13, "by_their_bonds_alone": 0.22, "in_the_pure_crystal": 14}, "1.5 THz": {"by_the_defects": 1.5, "by_their_mass_alone": 0.86, "by_their_bonds_alone": 0.97, "in_the_pure_crystal": 32}, "2 THz": {"by_the_defects": 4.3, "by_their_mass_alone": 4.8, "by_their_bonds_alone": 2.9, "in_the_pure_crystal": 55}, "3 THz": {"by_the_defects": 17, "by_their_mass_alone": 36, "by_their_bonds_alone": 20, "in_the_pure_crystal": 120}, "4 THz": {"by_the_defects": 32, "by_their_mass_alone": 26, "by_their_bonds_alone": 33, "in_the_pure_crystal": 210}}}, "lowest_resonance": {"frequency_THz": 3.9}, "the_guest's_neighbours": [{"to": "6 O", "distance_Å": 2.03, "stretching_constant_eV_per_Å2": 10.1}], "In's_neighbours_in_the_pure_crystal": [{"to": "6 O", "distance_Å": 2.18, "stretching_constant_eV_per_Å2": 4.2}], "principal_stiffnesses_against_moving_that_atom_alone_eV_per_Å2": {"Pt": [35.6, 45.4, 45.4], "In in the pure crystal": [10.6, 19.2, 19.2]}}, "PBEsol": {"mean_conductivity_at_300_K_without_free_carriers_W_per_m_K": {"pure": 12.2, "1e17 per cm³": 12.2, "1e18 per cm³": 12.2, "1e19 per cm³": 12.1, "1e20 per cm³": 11.4, "1e21 per cm³": 8.09}, "defects_per_cm3_that_lower_it_by": {"a tenth": 1.7e+20, "half": "over 1e21"}, "with_1e20_defects_per_cm3": {"fall_at_300_K_percent": 6.3, "added_thermal_resistivity_at_300_K_m_K_per_kW": 5.5, "conductivity_at_300_K_with_part_of_the_scattering_W_per_m_K": {"the change of mass alone": 11.3, "the change of the bonds alone": 11.5}, "other_conductivities_W_per_m_K": {"at 200 K": {"pure": 21.1, "with_defects": 18.8}, "at 400 K": {"pure": 8.81, "with_defects": 8.42}, "at 600 K": {"pure": 5.85, "with_defects": 5.7}, "with boundaries that limit free paths to 20 nm, at 300 K": {"pure": 3.67, "with_defects": 3.5}, "with boundaries that limit free paths to 100 nm, at 300 K": {"pure": 6.1, "with_defects": 5.73}, "with boundaries that limit free paths to 1000 nm, at 300 K": {"pure": 9.62, "with_defects": 8.97}}, "below_which_half_of_the_heat_is_carried_by_relaxation_times_at_300_K": {"frequency_THz": {"pure": 1.5}, "free_path_nm": {"pure": 130}}, "mean_scattering_rates_of_phonons_at_300_K_per_ns": {"0.5 THz": {"by_the_defects": 0.03, "by_their_mass_alone": 0.0086, "by_their_bonds_alone": 0.022, "in_the_pure_crystal": 4.2}, "1 THz": {"by_the_defects": 0.43, "by_their_mass_alone": 0.16, "by_their_bonds_alone": 0.3, "in_the_pure_crystal": 14}, "1.5 THz": {"by_the_defects": 1.9, "by_their_mass_alone": 1.1, "by_their_bonds_alone": 1.3, "in_the_pure_crystal": 31}, "2 THz": {"by_the_defects": 5.8, "by_their_mass_alone": 6.7, "by_their_bonds_alone": 3.8, "in_the_pure_crystal": 56}, "3 THz": {"by_the_defects": 22, "by_their_mass_alone": 30, "by_their_bonds_alone": 25, "in_the_pure_crystal": 120}, "4 THz": {"by_the_defects": 28, "by_their_mass_alone": 26, "by_their_bonds_alone": 37, "in_the_pure_crystal": 190}}}, "lowest_resonance": {"frequency_THz": 3.7}, "the_guest's_neighbours": [{"to": "6 O", "distance_Å": 2.03, "stretching_constant_eV_per_Å2": 9.9}], "In's_neighbours_in_the_pure_crystal": [{"to": "6 O", "distance_Å": 2.19, "stretching_constant_eV_per_Å2": 4.2}], "principal_stiffnesses_against_moving_that_atom_alone_eV_per_Å2": {"Pt": [33.1, 43.3, 43.3], "In in the pure crystal": [9.8, 18.2, 18.2]}}}, "agreement": "At 300 K, 1e20 of these defects per cm³ lower the mean conductivity by 6.1% in r²SCAN, 5.4% in HSE06 and 6.3% in PBEsol. So the methods agree closely on the added resistivity, whose largest value is 1.19 times the smallest. Beside that of the In that it replaces, the guest's mean stiffness is 141% higher in r²SCAN, 158% higher in HSE06 and 159% higher in PBEsol. In r²SCAN and PBEsol the changes of mass and of the bonds scatter about equally; in HSE06 the change of mass alone scatters more than that of the bonds. The lowest resonance is at 3.7 THz in r²SCAN, 3.9 THz in HSE06 and 3.7 THz in PBEsol.", "structure": {"host": {"cell_in_Å": {"r²SCAN": {"a": 10.176}, "HSE06": {"a": 10.151}, "PBEsol": {"a": 10.17}}, "sites_in_r²SCAN": [["In", "8a", 0.0, 0.0, 0.0], ["In", "24d", 0.2838, 0.0, 0.25], ["O", "48e", 0.0954, 0.1402, 0.6321]], "starting_structure": "a measured one from the Crystallography Open Database"}, "the_guest's_place_in_r²SCAN_as_fractions_of_the_cell": [0.0, 0.0, 0.0], "nearby_atoms_in_r²SCAN_in_Å_from_the_guest_with_x_along_a_and_y_in_the_plane_of_a_and_b": [["Pt", 0.0, 0.0, 0.0], ["O", 0.89, -1.32, -1.29], ["O", -1.28, 0.89, -1.32], ["O", -1.32, -1.29, 0.89], ["O", -0.89, 1.32, 1.29], ["O", 1.28, -0.89, 1.32], ["O", 1.32, 1.28, -0.89], ["In", 2.19, 0.02, -2.54], ["In", -2.19, -0.02, 2.54], ["In", -2.54, 2.19, 0.02], ["In", 2.54, -2.19, -0.02], ["In", 0.02, -2.54, 2.19], ["In", -0.02, 2.54, -2.19]]}, "notes": {"on all the methods": ["These values are for this defect alone, spread at random, with no clusters or precipitates. The higher concentrations may be far more than the crystal can dissolve.", "A charged defect comes with free carriers or with other defects that balance its charge, and their own scattering is left out, as is any heat that carriers conduct. For a shallow dopant, the free carriers can scatter more than the dopant does.", "The charge's pull on the ions is included only within the supercell. In 16 tests in r²SCAN, carrying it on to 11 Å by Coulomb's law typically raised the added resistivity by about 10% (from −4 to +21%), so it's probably a little low here, unless other charges screen that pull. The rates at the lowest frequencies typically rose by half, and at most nearly threefold, while some others fell. In 56 more tests it moved the lowest resonance by over 10% in about a tenth, and at most by a factor of two.", "Spin–orbit coupling is left out.", "In r²SCAN, the added resistivity at 1e20 per cm³ changes by 2.9% without the finest mesh of wavevectors, by relaxation times, and by 7.4% if the second neighbours' own force constants come from the strain alone.", "The pure crystal's own force constants and scattering rates were calculated once beforehand, in 3,267 core-hours, which the runs below leave out.", "VASP prints its BRMIX warning once in a charged cell's first, rough run, since that starts from neutral atoms' density. That one is harmless."]}, "run_times": ["r²SCAN relaxation in VASP (80 atoms): 721 s on 16 vCPUs (AMD EPYC).", "r²SCAN force constants in VASP (80 atoms): 1,476 s on 16 vCPUs (AMD EPYC).", "the change in the force constants, and the supercell's stability, 4 runs: 2 to 3 s each on 4 vCPUs (AMD EPYC, Intel Xeon).", "r²SCAN relaxation in VASP (160 atoms): 1,022 s on 32 vCPUs (Intel Xeon).", "r²SCAN force constants in VASP, 2 runs (160 atoms): 2,501 to 3,062 s each on 32 vCPUs (AMD EPYC).", "the T-matrix, and the Boltzmann equation in phono3py, 3 runs: 230 to 301 s each on 16 vCPUs (AMD EPYC, Intel Xeon).", "the scattering's phase shifts, for any resonances, 3 runs: 71 to 91 s each on 16 vCPUs (AMD EPYC).", "HSE06 relaxation in VASP (80 atoms): 1,020 s on 32 vCPUs (AMD EPYC).", "HSE06 force constants in VASP, 2 runs (80 atoms): 1,703 to 1,855 s each on 32 vCPUs (AMD EPYC).", "PBEsol relaxation in VASP (80 atoms): 351 s on 16 vCPUs (AMD EPYC).", "PBEsol force constants in VASP (80 atoms): 613 s on 16 vCPUs (Intel Xeon)."]}